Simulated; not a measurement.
{"formula": "Ba2Pt4CuSn3", "space_group": "P-4m2", "property": "optical response and colour of a metal", "method": {"name": "r²SCAN", "program": "dft", "known_error": "In our tests on 21 metals, its reflectance near 633 nm missed the measured one by 4 percentage points in the median, but by 19 to 28 in copper, TiN and AuAl₂, and in an earlier test by 38 in VN."}, "notes": ["The spectrum is that of independent particles, without local fields or spin–orbit coupling. The free electrons' damping isn't calculated, but taken as 0.1 eV. The transitions between bands are smeared by 0.1 eV, and their lifetimes, which would smooth peaks and dips, are left out.", "A reflectance is a flat surface's at normal incidence, and the colour is that of its mirror reflection in daylight. They and ε are means over polarisations. The film is free-standing and has that mean ε, and the sunlight is AM1.5G. The sphere is far smaller than the wavelength, and a value for a range is a mean over photon energy.", "The lowest plasmon is taken as the first energy at which ε₁ rises through zero with an ε₂ under 2, or under 5 if that zero is sharp. The strongest peak of energy loss can lie far higher. Over 8 eV ε₁ often grazes zero, so the plasmon can be many eV wide, and another zero could have counted. Its energy hasn't been tested against measurement."], "structure": {"cell": {"a": 4.66, "c": 10.733}, "sites": [["Ba", "2g", 0, 0.5, 0.256], ["Pt", "1a", 0, 0, 0], ["Pt", "1b", 0.5, 0.5, 0], ["Pt", "2g", 0, 0.5, 0.6227], ["Cu", "1c", 0.5, 0.5, 0.5], ["Sn", "1d", 0, 0, 0.5], ["Sn", "2g", 0, 0.5, 0.8756]], "relaxed_in": "r²SCAN", "starting_structure": "a calculated one from the Alexandria database"}, "values": {"unscreened_plasma_energy_of_free_electrons_eV": 4.34, "least_unscreened_plasma_energy_over_polarisations_eV": 3.1, "polarisation_of_plasmon_and_onset": "across c", "lowest_plasmon_eV": 11.72, "interband_onset_eV": null, "reflectance_percent": {"450 nm": 43, "550 nm": 54, "633 nm": 55, "650 nm": 55}, "permittivity_at_633_nm": {"ε1": -4.0, "ε2": 15}, "interband_ε2": {"0.5 eV": 69, "0.75 eV": 37, "1 eV": 26, "1.25 eV": 19, "1.5 eV": 16, "2 eV": 14, "3 eV": 8.2, "5 eV": 6.0}, "plasmonic_quality_−ε1/ε2_at_633_nm": 0.27, "colour_CIELAB": {"L*": 78, "a*": 1, "b*": 10, "C*": 10}, "sunlight_absorbed_by_an_opaque_piece_percent": 40, "daylight_through_a_10_nm_film_percent": 37, "width_of_hyperbolic_range_eV": 0.0, "absorption_of_a_small_sphere_in_water_um2_per_um3": {"400 to 700 nm": 26, "700 to 1350 nm": 7.4}, "mean_interband_ε2_from_800_to_2500_nm": 30}, "ground_state": {"method": "r²SCAN", "program": "dft", "energy_above_hull_meV_per_atom": 63, "magnetic_order": "none"}, "notes_on_the_results": {"notes": ["The free electrons' plasma energy is 4.34 eV (4.8 across c and 3.1 along c). The plasmon is given for light polarised across c, where the crystal conducts best. That polarisation's ε₁ first rises through zero at 4.17 eV, but with an ε₂ of 5.4 that is too damped to count as a plasmon. The lowest zero that is sharp, or has little loss, is the plasmon at 11.72 eV.", "For light polarised across c, the ε₂ of the transitions between bands is already over 1 at 0.3 eV, the lowest energy that is looked at, so no onset is given. A clear window, in which it stays under 1 just above the plasmon, is looked for only where the plasmon lies under 5 eV.", "At 633 nm, depending on the polarisation, it reflects 54% across c and 58% along c, a contrast of 4 points.", "The absorption of a small sphere of it in water has no strong, clear peak between 0.5 and 5 eV, but rises to 55 μm² per μm³ by 5 eV. The sphere's plasmon needs ε₁ near −3.5 and a small ε₂.", "From 5.41 eV to 7.07 eV, ε₁ is negative for one polarisation and positive for another, and that is the widest of several such stretches. But to count as hyperbolic it has to be larger in size than ε₂ in both, and no such range is 0.05 eV wide. Within that stretch it comes nearest at 6.32 eV, where ε is 0.40 + 4.8i across c and −0.79 + 4.7i along c."]}, "run_times": {"this_property": ["r²SCAN single point with independent-particle optics (10 atoms, 256 k-points, 128-point k-mesh for the optics, 177 bands, k·p interpolation between the k-points): 2.8 min on 4 vCPUs (AMD EPYC)."]}}